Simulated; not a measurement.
{"formula": "AgInSn", "space_group": "Ima2", "property": "orbital make-up of the electronic states", "method": {"name": "r²SCAN, with Löwdin's projections of the states", "program": "our DFT code", "known_error": "In our tests on 61 crystals, our DFT code and VASP agreed within 0.05 eV on a centre and 1 point on a share nine times in ten, but another choice of orbitals often changes a share by 10 to 60% of itself, and typically moves a centre by 0.1 eV, or by 0.3 for an early metal's d and 0.7 for a metal's p."}, "notes": ["Our DFT code projects the states on free atoms' orbitals, made orthogonal by Löwdin's method, and our own script averages over energy, so counts and shares are approximate.", "A shell's centre is the mean energy of the middle 80% of its filled states, over all its element's atoms, and its marks are the means around their 10% and 90% points. Its count includes its share of the bonds, so a formally empty shell has one too.", "Energies are from the Fermi level, and states are counted down to −12 eV, or −17 for In 5s, In 5p, Sn 5s and Sn 5p. A shell may have gaps between its marks, so its centre is a mean and needn't be a level. Weight in a distant band can pull a mark far out, and the centre too.", "Densities of states are of both spins, and are converged to about 5%, except beside narrow peaks and in dips. Those at the Fermi level are averaged over about 0.1 eV, so beside a steep edge they take in its tail.", "The rest of the states lies in shells that aren't named, such as most elements' outer s, or in no orbital, as between the atoms. Most metals' empty p shells aren't projected on, so their neighbours' counts and shares take in part of that weight.", "These states are calculated without spin–orbit coupling, which would split In 5p and Sn 5p.", "The remaining notes are on the crystal's structure and ground state.", "r²SCAN puts grey tin, the reference for Sn, about 0.1 eV per atom too far below white tin, the metal (against the real difference in Mehl et al., arXiv:2010.07168). So a metal's formation energy can be about 0.1 eV too high for each Sn atom, as our fit to measured intermetallics also finds, with a wide scatter. That changes its energy above the hull only where elemental Sn is a competing phase."], "structure": {"cell": {"a": 5.805, "b": 6.9, "c": 6.874}, "sites": [["Ag", "4a", 0, 0, 0], ["In", "4b", 0.25, 0.1594, 0.3399], ["Sn", "4b", 0.25, 0.6541, 0.1526]], "relaxed_in": "r²SCAN", "starting_structure": "a calculated one from the Alexandria database"}, "values": {"filled_shells": {"Ag 4d": {"electrons_per_atom": 9.8, "centre_eV": -5.51, "lower_mark_eV": -6.5, "upper_mark_eV": -4.4}, "In 5s": {"electrons_per_atom": 1.4, "centre_eV": -5.0, "lower_mark_eV": -8.4, "upper_mark_eV": -1.1}, "In 5p": {"electrons_per_atom": 1.9, "centre_eV": -3.71, "lower_mark_eV": -8.6, "upper_mark_eV": -0.6}, "Sn 5s": {"electrons_per_atom": 1.6, "centre_eV": -6.8, "lower_mark_eV": -9.6, "upper_mark_eV": -1.9}, "Sn 5p": {"electrons_per_atom": 2.5, "centre_eV": -3.16, "lower_mark_eV": -7.2, "upper_mark_eV": -0.6}}, "states_at_the_fermi_level_per_eV_per_atom": 0.4, "mean_states_per_eV_per_atom_in_ranges_from_the_fermi_level": {"−1.5 to 0 eV": 0.39, "−0.3 to 0 eV": 0.37, "0 to 0.3 eV": 0.41, "0 to 1.5 eV": 0.38}, "shares_at_the_fermi_level_percent": {"Sn 5p": 38, "In 5p": 26, "In 5s": 13, "Sn 5s": 9, "Ag 4d": 6, "the rest": 8}, "states_at_the_fermi_level_per_eV_per_atom_of_its_element": {"Ag 4d": 0.066, "In 5s": 0.15, "In 5p": 0.32, "Sn 5s": 0.11, "Sn 5p": 0.45}}, "ground_state": {"method": "r²SCAN", "program": "our DFT code", "energy_above_hull_meV_per_atom": 89, "magnetic_order": "none"}, "notes_on_the_results": {"notes": ["Within 1.5 eV of the Fermi level the density of states, per eV and atom and averaged over about 0.1 eV, is highest (0.44) at −1.45 eV. Within 1.5 eV of the Fermi level it is lowest (0.33) at −0.40 eV."]}, "run_times": {"this_property": ["Our DFT code, r²SCAN single point with density of states (6 atoms, 8×8×8 k-mesh, 15×15×15 k-mesh for the density of states): 40 s on 16 vCPUs (AMD EPYC)."]}}